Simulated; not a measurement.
{"formula": "NbPd4Pt2", "space_group": "P1", "property": "electric field gradients and quadrupole couplings", "method": {"name": "r²SCAN", "program": "our DFT code", "known_error": "These runs use's own PAW data, which differ from the ground state's."}, "notes": ["The gradients are for atoms at rest. Vzz is the tensor's principal value of largest size. A coupling is the size of eQVzz/h, for the isotope's tabulated quadrupole moment Q (Stone, IAEA, INDC(NDS)-0833, 2021). A site's number counts its element's sites in the structure's order.", "Spin–orbit coupling is left out, which can move the gradients at and beside Pt. In our tests it moved some heavy elements' by next to nothing, and Bi's in Bi₂Se₃ by over half."], "caution": "Some of these results are doubtful; see the notes after them.", "structure": {"cell": {"a": 5.424, "b": 6.55, "c": 7.314, "alpha": 116.01, "beta": 98.58, "gamma": 104.54}, "sites": [["Nb", "1a", 0, 0, 0], ["Nb", "1a", 0.2705, 0.7004, 0.6519], ["Pd", "1a", 0.1032, 0.598, 0.9479], ["Pd", "1a", 0.4273, 0.4061, 0.1224], ["Pd", "1a", 0.5313, 0.009, 0.087], ["Pd", "1a", 0.5779, 0.5572, 0.852], ["Pd", "1a", 0.6943, 0.1406, 0.7998], ["Pd", "1a", 0.7327, 0.6843, 0.561], ["Pd", "1a", 0.8417, 0.2936, 0.5269], ["Pd", "1a", 0.961, 0.436, 0.2373], ["Pt", "1a", 0.1652, 0.094, 0.7014], ["Pt", "1a", 0.3057, 0.262, 0.4115], ["Pt", "1a", 0.3953, 0.8519, 0.3775], ["Pt", "1a", 0.8719, 0.8483, 0.2742]], "relaxed_in": "r²SCAN", "starting_structure": "a calculated one from the Alexandria database"}, "values": {"sites": {"Nb1": {"Vzz_1e21_V_per_m2": -4.91, "asymmetry": 0.81, "isotope": "93Nb", "quadrupole_coupling_size_MHz": 38.0, "highest_NQR_line_MHz": 5.98}, "Nb2": {"Vzz_1e21_V_per_m2": 3.84, "asymmetry": 0.88, "isotope": "93Nb", "quadrupole_coupling_size_MHz": 29.7, "highest_NQR_line_MHz": 4.63}, "Pd1": {"Vzz_1e21_V_per_m2": 7.91, "asymmetry": 0.38, "isotope": "105Pd", "quadrupole_coupling_size_MHz": 126, "highest_NQR_line_MHz": 36.9}, "Pd2": {"Vzz_1e21_V_per_m2": 5.58, "asymmetry": 0.36, "isotope": "105Pd", "quadrupole_coupling_size_MHz": 89.0, "highest_NQR_line_MHz": 26.1}, "Pd3": {"Vzz_1e21_V_per_m2": -7.2, "asymmetry": 0.97, "isotope": "105Pd", "quadrupole_coupling_size_MHz": 115, "highest_NQR_line_MHz": 30.6}, "Pd4": {"Vzz_1e21_V_per_m2": 6.75, "asymmetry": 0.87, "isotope": "105Pd", "quadrupole_coupling_size_MHz": 108, "highest_NQR_line_MHz": 29.1}, "Pd5": {"Vzz_1e21_V_per_m2": 6.81, "asymmetry": 0.87, "isotope": "105Pd", "quadrupole_coupling_size_MHz": 109, "highest_NQR_line_MHz": 29.4}, "Pd6": {"Vzz_1e21_V_per_m2": -6.86, "asymmetry": 0.96, "isotope": "105Pd", "quadrupole_coupling_size_MHz": 109, "highest_NQR_line_MHz": 29.1}, "Pd7": {"Vzz_1e21_V_per_m2": 5.74, "asymmetry": 0.51, "isotope": "105Pd", "quadrupole_coupling_size_MHz": 91.6, "highest_NQR_line_MHz": 26.3}, "Pd8": {"Vzz_1e21_V_per_m2": 8.19, "asymmetry": 0.44, "isotope": "105Pd", "quadrupole_coupling_size_MHz": 131, "highest_NQR_line_MHz": 37.9}, "Pt1": {"Vzz_1e21_V_per_m2": 14.8, "asymmetry": 0.44, "Vzz_axis": "along b"}, "Pt2": {"Vzz_1e21_V_per_m2": 12.1, "asymmetry": 0.42, "Vzz_axis": "at 31° to its shortest bond (to Nb)"}, "Pt3": {"Vzz_1e21_V_per_m2": 11.5, "asymmetry": 0.15, "Vzz_axis": "along its bonds to Nb and Pd"}, "Pt4": {"Vzz_1e21_V_per_m2": 12.0, "asymmetry": 0.15, "Vzz_axis": "along its bonds to Nb and Pd"}}}, "ground_state": {"method": "r²SCAN", "program": "our DFT code", "energy_above_hull_meV_per_atom": 95, "magnetic_order": "none"}, "notes_on_the_results": {"notes": ["By Löwdin's projections in our DFT code, Pt1's d orbitals hold 8.95 electrons, and dxy + dx²−y² − (dxz + dyz)/2 − dz² is +0.08, with z along the axis of Vzz; Pt2's d orbitals hold 8.96 electrons, and dxy + dx²−y² − (dxz + dyz)/2 − dz² is +0.11, with z along the axis of Vzz; Pt4's d orbitals hold 9.00 electrons, and dxy + dx²−y² − (dxz + dyz)/2 − dz² is +0.10, with z along the axis of Vzz. These counts move charge from anions to cations, so they compare only between sites with like neighbours, and to about 0.03 electron. A positive imbalance makes Vzz more positive, but uneven p orbitals, which aren't counted, often outweigh it.", "The gradient at Pd1, Pd2, Pd3, Pd4, Pd5, Pd6, Pd7, Pd8, Pt1, Pt2, Pt3 and Pt4 is what is left of large parts that cancel. In our repeats of gradients over 0.3 × 10²¹ V/m² that passed our other checks, our DFT code's and VASP's sizes differed by over a quarter at 3 of 36 sites of Pd.", "At Nb1, Nb2, Pd1, Pd2, Pd3, Pd4, Pd5, Pd6, Pd7 and Pd8, a coarser mesh of k-points may change the gradient by up to a quarter, or by 0.04 × 10²¹ V/m² where it is small.", "We haven't compared a gradient at Pt1, Pt2, Pt3 and Pt4 with measurement, so the known error doesn't cover it.", "Where the asymmetry is near 1, Vzz's sign and axis say little."]}, "run_times": {"this_property": ["Our DFT code, r²SCAN single point with electric field gradients (14 atoms, 972 k-points): 2.4 min on 16 vCPUs (Intel Xeon).", "Our DFT code, r²SCAN single point with electric field gradients on a coarser k-mesh as a check (14 atoms, 441 k-points): 2.4 min on 16 vCPUs (Intel Xeon).", "Our DFT code, r²SCAN single point (14 atoms, 441 k-points): 3.9 min on 16 vCPUs (Intel Xeon).", "Together these used 2.3 vCPU-hours."]}}